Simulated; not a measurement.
{"formula": "B2AsP", "space_group": "I-42d", "property": "Seebeck coefficient against doping and temperature", "of": {"carriers": "electrons"}, "method": {"name": "Boltzmann equation at a constant relaxation time, on r²SCAN's bands with spin–orbit coupling", "program": "The DFT code and BoltzTraP2 26.3.1"}, "notes": ["Each mass is that of one parabolic band with as many electrons and the same conductivity or Seebeck coefficient.", "The values without an axis are for grains of all orientations side by side.", "While one sign of carrier conducts, the coefficient depends on how the relaxation time changes with energy, and not on its length. The second set of values has scattering in proportion to the density of states, which in doped crystals missed measurements by more, nearly always falling short, and sometimes had the wrong sign.", "The highest power factor is sought among the dopings of 10¹⁷ to 10²¹ per cm³ that give the coefficient the carriers' own sign, and leave the Fermi level within 0.5 eV of the gap.", "Doping only moves the Fermi level in the static crystal's bands, which is crude at 10²¹ per cm³. Phonon drag and polarons are left out, and whether the crystal can be so doped or so heated isn't calculated.", "The remaining notes are on the crystal's structure and ground state.", "The gap in r²SCAN is typically 20 to 30% too narrow, by our tests."], "caution": "Some of these results are doubtful; see the notes after them.", "values": {"net_doping_per_cm3": [1e+18, 1e+19, 1e+20, 1e+21], "seebeck_coefficient_microvolt_per_K": {"300 K": [-475, -286, -137, -40], "600 K": [-598, -402, -217, -79], "900 K": [-662, -465, -273, -115]}, "seebeck_coefficient_with_scattering_by_density_of_states_microvolt_per_K": {"300 K": [-385, -195, -66, -21], "600 K": [-502, -307, -138, -43], "900 K": [-574, -378, -195, -68]}, "seebeck_coefficient_by_axis_microvolt_per_K": {"a": {"300 K": [-465, -275, -128, -38], "600 K": [-588, -392, -210, -77], "900 K": [-655, -458, -267, -112]}, "c": {"300 K": [-546, -354, -170, -42], "600 K": [-637, -438, -241, -84], "900 K": [-684, -487, -290, -121]}}, "conductivity_over_relaxation_time_1e18_per_ohm_m_s": {"300 K": [0.091, 0.91, 8.8, 66], "600 K": [0.084, 0.83, 8.1, 65], "900 K": [0.077, 0.76, 7.5, 64]}, "conductivity_over_relaxation_time_by_axis_1e18_per_ohm_m_s": {"a": {"300 K": [0.12, 1.2, 10, 72], "600 K": [0.1, 0.99, 9.4, 72], "900 K": [0.088, 0.88, 8.5, 70]}, "c": {"300 K": [0.036, 0.38, 5.4, 53], "600 K": [0.051, 0.52, 5.6, 53], "900 K": [0.054, 0.54, 5.5, 52]}}, "undoped_seebeck_coefficient_microvolt_per_K": {"600 K": -115, "900 K": -46}, "undoped_seebeck_coefficient_with_scattering_by_density_of_states_microvolt_per_K": {"600 K": -3, "900 K": 66}, "undoped_seebeck_coefficient_by_axis_microvolt_per_K": {"a": {"600 K": -233, "900 K": -114}, "c": {"600 K": 211, "900 K": 123}}, "undoped_conductivity_over_relaxation_time_1e18_per_ohm_m_s": {"600 K": 2.2e-05, "900 K": 0.0033}, "undoped_conductivity_over_relaxation_time_by_axis_1e18_per_ohm_m_s": {"a": {"600 K": 2.4e-05, "900 K": 0.0035}, "c": {"600 K": 1.7e-05, "900 K": 0.0028}}, "undoped_carriers_of_each_sign_per_cm3": {"600 K": 140000000000000.0, "900 K": 2.2e+16}, "fermi_level_above_the_conduction_band_bottom_eV": {"300 K": [-0.07, 0.0, 0.08, 0.29], "600 K": [-0.21, -0.09, 0.05, 0.28], "900 K": [-0.38, -0.2, -0.01, 0.26]}, "conductivity_mass_in_electron_masses": {"300 K": [0.31, 0.31, 0.32, 0.43], "600 K": [0.34, 0.34, 0.35, 0.43], "900 K": [0.37, 0.37, 0.38, 0.44]}, "seebeck_mass_in_electron_masses": {"300 K": [0.87, 0.91, 1.2, 1.3], "600 K": [1.1, 1.1, 1.2, 1.4], "900 K": [1.2, 1.2, 1.3, 1.4]}, "highest_power_factor_over_relaxation_time_1e10_W_per_m_K2_s": {"300 K": 17, "600 K": 46, "900 K": 84}, "doping_at_that_power_factor_per_cm3": {"300 K": 2e+20, "600 K": 3e+20, "900 K": 9e+20}, "seebeck_coefficient_at_that_power_factor_microvolt_per_K": {"300 K": -110, "600 K": -138, "900 K": -119}, "gap_of_these_bands_eV": 1.33}, "structure": {"cell": {"a": 4.659, "c": 9.305}, "sites": [["B", "8d", 0.2684, 0.25, 0.125], ["As", "4a", 0, 0, 0], ["P", "4b", 0, 0, 0.5]], "relaxed_in": "r²SCAN", "starting_structure": "a calculated one from the Alexandria database"}, "ground_state": {"method": "r²SCAN", "program": "dft", "energy_above_hull_meV_per_atom": 17, "magnetic_order": "none"}, "notes_on_the_results": {"notes": ["The bands have a gap of 1.33 eV, against a gap of 1.36 eV without spin–orbit coupling.", "Within 0.3 eV of their bottom, the conduction bands have minima at a point near k = (0, 0, 0.4) (2 valleys), at a point near k = (0.19, 0, 1) (4 valleys, 0.06 eV higher) and at the zone-boundary point k = (0, 0, 1) (one valley, shared by 2 bands, 0.25 eV higher). Here k is in the reciprocal axes of the conventional cell. Valleys with a barrier of under 15 meV between them count as one. Where two bands cross, the interpolation can make the crossing look like a valley.", "The sums count the calculated bands' states within 1.2 eV of the band edges, with BoltzTraP2's limit on the Fermi function's argument (fd._FD_XMAX) set to 60. For the second set, our script finds the mean squared velocity at each energy in bins of 0.005 meV, on up to eight randomly shifted k-meshes.", "BoltzTraP2 interpolated the bands from 425 k-points that symmetry leaves distinct, and misses further points near the edges by about 3 meV. As a check, the sums were repeated with those further points in the interpolation, with other random shifts. That changes the given tables of Seebeck coefficients and conductivities by 2% or less, with a coefficient's size taken as at least 86 μV/K and at most 500.", "The undoped values hang on the gap, and the coefficient above all on the assumption that electrons and holes have the same relaxation time. At 900 K the two sets disagree even in its sign, so the bands alone don't settle it. At 600 and 900 K they hold only for a perfect crystal, since a real one's defects can outnumber so few carriers. At 300 K so few carriers cross the gap that they aren't given."], "on_the_method": {"known_error": "In our only tests with gaps over 1 eV in r²SCAN, on three oxides and TiCoSb, whose gaps reach 2.2 eV, it fell short of all 14 measured coefficients, typically by a third."}}, "run_times": {"this_property": ["r²SCAN+SOC single point with band energies, 4 runs (8 atoms, 5×5×5 k-mesh): from 8 s (bands at 33 k-points) to 24 s (bands at 238 k-points) on 16 vCPUs (AMD EPYC), summing to 69 s.", "BoltzTraP2, band interpolation and Boltzmann transport, 2 runs (8 atoms, 18 bands): 54 s (461 irreducible k-points) and 59 s (425 irreducible k-points) on 4 vCPUs (AMD EPYC).", "BoltzTraP2, band interpolation and search for valleys (8 atoms, 18 bands, 425 irreducible k-points): 36 s on 4 vCPUs (AMD EPYC).", "Together these used 28 vCPU-minutes."]}}